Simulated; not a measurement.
{"formula": "ZnSnSbAs", "space_group": "Cc", "property": "point defect", "of": {"defect": "Mn on Sn's site"}, "method": {"name": "HSE06 supercell at one k-point, with the atoms held where r²SCAN+rVV10 left them after a search in PBEsol, and corrected for its size", "program": "VASP 6.6.1, with our DFT code for the band gap and the permittivities, our DFT code for the step to the valence-band top, and pydefect 0.10.1 for the correction", "known_error": "Twelve levels of V to Ni in five semiconductors, none an oxide or halide, lay 0.2 eV too near the valence band on average and up to 0.75. Any check of this hybrid's levels against measurement, here or in the notes, used r²SCAN's step from the supercell's highest filled level to the valence-band top. None was repeated with the hybrid's own step, which is used here. That step is calculated in our DFT code, and is taken to be the same in VASP."}, "notes": ["Only the nearest neighbours are listed, so longer bonds may be left out.", "The remaining notes are on the crystal's structure and ground state.", "The ground state's two gaps alone don't show whether spin–orbit coupling has inverted the bands.", "With spin–orbit coupling a gap in r²SCAN+rVV10 is usually too narrow, unless the bands are inverted, so it needn't be nearer the real one than the gap without."], "caution": "Some of these results are doubtful; see the notes after them.", "values": {"host_band_gap_eV": 0.51, "stable_charges": [0, -1, -2], "further_charges_may_be_stable": true, "transition_levels": [{"charges": "0/-1", "above_valence_band_eV": null, "below_conduction_band_eV": null}, {"charges": "-1/-2", "above_valence_band_eV": null, "below_conduction_band_eV": null}]}, "structure": {"cell": {"a": 8.575, "b": 8.574, "c": 7.418, "beta": 125.18}, "sites": [["Zn", "4a", 0, 0.1393, 0], ["Sn", "4a", 0.025, 0.3851, 0.5], ["Sb", "4a", 0.1249, 0.1114, 0.7507], ["As", "4a", 0.1498, 0.3632, 0.2494]], "relaxed_in": "r²SCAN+rVV10", "starting_structure": "a calculated one from the Open Quantum Materials Database"}, "ground_state": {"method": "r²SCAN+rVV10", "program": "our DFT code", "energy_above_hull_meV_per_atom": 12, "magnetic_order": "none"}, "notes_on_the_results": {"notes": ["Charges from +3 to −3 were calculated, in a supercell of 48 atoms whose images lie 11.3 Å apart. There, at one mean-value k-point, away from Γ, VASP relaxed 36 defect structures with PBEsol, and then, with r²SCAN+rVV10, the best at each charge that the defect held. A relaxation stops, often at its first step in the second functional, once it is predicted to gain under 4 meV more in the first or 8 meV in the second, and that gain is counted. One that runs out of steps may have up to 50 meV left. The size correction (after Kumagai and Oba) uses a static permittivity of 14.4 to 17.0 by axis, from our DFT code's perturbation theory with r²SCAN. That functional gives this crystal a direct gap of only 0.19 eV, so the permittivity is a rough one, from a coarse k-mesh that avoids the points of high symmetry.", "VASP then ran HSE06 on four of the defect's structures and on the perfect cell, with the atoms held. Those are the states that were stable in r²SCAN or might become so, with any other spin that lay lowest in PBEsol but that neither of the two could hold, and the hybrid hasn't tested any other charge. The valence-band top is the perfect cell's highest level, moved by HSE06's own step from its k-point to the true top, and the gap of 0.5 eV is HSE06's by our DFT code. These values leave out spin–orbit coupling, which narrows the ground state's gap by 0.11 eV. The step from the perfect cell's highest filled level to the valence-band top is 0.65 eV, by two HSE06 runs in our DFT code on r²SCAN+rVV10's structures: the perfect supercell at its one k-point, and the crystal's own cell on a k-mesh. Having only one k-point shifts that level, usually downwards through the exact exchange, and counting the step from it cancels that error.", "A carrier is widely spread in the hybrid. In so small a cell its exchange with itself and the size correction then make its level too deep, so that isn't settled. In our tests such acceptors came out 0.15 to 0.35 eV deeper than measured.", "As the Fermi level rises through the gap, the defect's charge goes from 0 to −1, then −2. (0/−1) isn't settled: at a charge of 0, a further hole may well be held like the one before it, but this method can't show by how much. (−1/−2) isn't settled, and came out 0.24 eV above the valence-band top and 0.27 eV below the conduction-band bottom. It isn't known whether the defect can turn positive.", "Counting from the valence-band top, the study from r²SCAN+rVV10's energies, in the same gap, has (0/−1) not settled; (−1/−2) at 0.36 eV.", "At a charge of −1, with four unpaired electrons and 88% of the atoms' spin on one Mn, it has 2 As at 2.48 Å and 2 Sb at 2.70 Å, where Sn had 2 As at 2.63 Å and 2 Sb at 2.81 Å. At a charge of −2, with five unpaired electrons and 95% of the atoms' spin on one Mn, it has 2 As at 2.49 Å and 2 Sb at 2.71 Å, where Sn had 2 As at 2.63 Å and 2 Sb at 2.81 Å.", "In HSE06 some of the charge is in a band at a charge of +3, so that state is left out.", "At a charge of −1 a carrier has a wide orbital, which in so small a cell gains up to 0.10 eV too much by exchange with itself, so it may be bound that much less.", "Where Mn has a partly filled d or f shell, its levels are less sure, since its structures and spins come from semilocal functionals, and a hybrid too can misplace such a shell. That near the conduction-band bottom, and at so high a charge, (−1/−2) may not lie in the gap at all, given the error of the correction for the cell's size.", "These further numbers aren't settled. By HSE06's own states, at +3, 0, −1 and −2, (0/−1) lies 0.19 eV inside the valence band. The energy of so spread a hole depends on the cell. At its one k-point, the perfect crystal's highest filled level lies 0.65 eV below the valence-band top, and the hole gains up to 0.10 eV by exchange with itself.", "The remaining notes are on the crystal's structure and ground state.", "In r²SCAN+rVV10, a gap as narrow as this crystal's is often half the real one, or less."]}, "run_times": {"this_property": ["Our DFT code, r²SCAN single point, 2 runs (8 atoms): 11 s (45 k-points) and 29 s (180 k-points) on 4 vCPUs (AMD EPYC).", "Our DFT code, r²SCAN single point with band energies (8 atoms, 5×5×5 k-mesh, bands at 194 k-points): 17 s on 16 vCPUs (AMD EPYC).", "Our DFT code, r²SCAN single point with band energies, 2 runs (8 atoms, 5×5×5 k-mesh): 19 s (bands at 5 k-points) and 26 s (bands at 20 k-points) on 4 vCPUs (AMD EPYC).", "Our DFT code, HSE06 single point with band energies, 2 runs (8 atoms, 75 k-points): 2.2 min (bands at 3 k-points) and 3.0 min (bands at 5 k-points) on 16 vCPUs (AMD EPYC).", "Our DFT code, r²SCAN single point with band energies (8 atoms, 75 k-points, bands at 4 k-points): 13 s on 4 vCPUs (AMD EPYC).", "Our DFT code, r²SCAN DFPT permittivity and Born charges with their ground state (8 atoms, 36 k-points): 1.9 min on 16 vCPUs (AMD EPYC).", "Our DFT code, r²SCAN DFPT Γ-point phonons with their ground state (8 atoms, 36 k-points): 28 s on 16 vCPUs (AMD EPYC).", "pydefect, finite-size charge corrections, 41 runs: 2 to 3 s each on 4 vCPUs, summing to 89 s.", "Our DFT code, HSE06 single point of the perfect supercell for the step to the valence-band top (48 atoms, 1 k-point): 22 s on 16 vCPUs (Intel Xeon).", "Our DFT code, HSE06 single point with band edges for the step to the valence-band top (8 atoms, 100 k-points): 20 s on 16 vCPUs (Intel Xeon).", "Its runs, timed or not, include those on the perfect crystal, and the semilocal search for the defect's structures."]}}